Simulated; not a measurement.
{"material": "amorphous Si₇₀N₃₀ at 2.268 g/cm³", "nominal_atomic_percent": {"N": 30.0, "Si": 70.0}, "how_its_cells_were_made": "Learned potentials (NEPs) cooled 6 melts of about 100 atoms (starting temperature 3100 to 3300 K) at 5.5 to 23 K/ps, at the stated density. Of several coolings of each, the amorphous one of lowest energy was annealed by the learned potential PET-MAD. The amorphous ones were 6 from NEP89. VASP, in r²SCAN+rVV10 without spin, then relaxed each glass's atoms at 0 K. Springs hindered gas molecules from forming while it was hot. The density is an input. So fast a quench leaves far more dangling bonds than a real film has, and the composition may really crystallise or unmix.", "cell": "Number 2 of 6. One cell's values scatter about the glass's.", "atoms_in_the_cell": {"N": 30, "Si": 70}, "structure": {"method": "A learned potential's quench, last relaxed in r²SCAN+rVV10 by our DFT code.", "cubic_cell_side_angstrom": 12.044, "positions_angstrom": {"N": [[9.91, 0.19, 11.36], [4.72, 4.96, 5.36], [6.41, 3.66, 9.7], [0.09, 7.19, 11.93], [10.71, 3.08, 9.14], [8.45, 1.49, 1.42], [10.18, 7.42, 9.97], [0.78, 3.14, 11.0], [8.81, 9.9, 10.08], [8.68, 2.83, 11.05], [0.1, 4.85, 1.38], [4.05, 4.16, 8.13], [1.33, 2.8, 8.22], [8.25, 2.75, 7.73], [5.69, 2.4, 6.59], [10.59, 4.89, 11.27], [8.78, 5.1, 9.14], [7.33, 11.28, 0.2], [6.09, 0.3, 2.5], [12.0, 0.61, 9.43], [2.02, 6.81, 2.03], [11.52, 9.87, 10.84], [3.19, 0.98, 7.13], [3.83, 3.17, 10.84], [10.94, 2.41, 0.78], [0.47, 0.74, 6.44], [2.29, 5.33, 11.79], [6.05, 1.87, 0.01], [4.63, 5.88, 10.35], [6.53, 5.04, 7.34]], "Si": [[0.68, 11.98, 4.85], [11.56, 11.67, 10.89], [6.92, 0.75, 1.05], [4.76, 6.75, 5.45], [5.12, 11.12, 5.94], [11.85, 1.34, 1.88], [2.8, 8.56, 11.02], [11.14, 6.41, 6.77], [0.5, 9.73, 2.09], [11.35, 0.31, 7.73], [7.35, 0.04, 3.72], [0.55, 8.89, 11.9], [5.14, 7.86, 3.41], [5.05, 9.46, 10.54], [4.78, 4.21, 9.75], [9.48, 7.28, 1.59], [7.51, 4.19, 8.43], [8.3, 9.91, 3.45], [2.51, 7.95, 8.68], [3.73, 6.34, 2.19], [6.2, 9.92, 0.56], [7.19, 8.33, 2.09], [9.52, 6.6, 8.55], [11.47, 9.92, 7.68], [9.93, 3.81, 3.84], [3.12, 0.58, 1.3], [1.67, 9.8, 5.03], [1.8, 1.37, 3.18], [7.07, 1.52, 7.3], [4.07, 9.94, 4.11], [0.97, 7.4, 3.31], [6.09, 6.76, 7.4], [4.35, 1.65, 11.56], [3.68, 6.4, 11.74], [7.96, 8.08, 7.51], [1.75, 1.85, 6.84], [4.67, 11.78, 9.94], [11.04, 5.57, 2.6], [10.54, 6.64, 11.5], [7.42, 11.62, 6.0], [11.66, 3.82, 0.11], [11.03, 8.73, 5.62], [8.93, 1.63, 3.12], [2.73, 2.69, 4.8], [9.52, 1.74, 0.09], [2.31, 6.69, 5.21], [8.45, 11.39, 10.9], [5.19, 4.08, 6.78], [3.41, 4.82, 4.19], [2.27, 4.0, 10.73], [6.87, 0.38, 9.38], [7.32, 9.69, 9.13], [10.71, 0.12, 3.51], [1.0, 11.76, 0.75], [7.03, 2.36, 10.65], [4.41, 1.37, 5.92], [4.79, 11.16, 2.15], [1.42, 6.24, 7.39], [2.3, 4.28, 8.41], [4.74, 7.29, 9.25], [1.13, 6.08, 0.75], [10.47, 9.09, 2.94], [10.64, 4.15, 5.93], [10.0, 2.53, 7.63], [9.66, 3.99, 10.15], [10.36, 9.15, 9.75], [8.69, 9.5, 5.77], [0.21, 2.38, 9.51], [1.88, 9.86, 7.47], [3.58, 11.48, 7.84]]}}, "density": {"method": "It's an input.", "g_per_cm3": 2.27}, "pressure": {"method": "The static pressure at that density, in r²SCAN+rVV10 by our DFT code.", "known_error": "It was within 1.5 GPa of VASP's in 19 films. It depends on the quench, and isn't a prediction of a deposited film's stress.", "gpa": -4.4}, "thermal_conductivity": {"method": "Calculated by the harmonic theory of Allen and Feldman, in r²SCAN+rVV10 without spin, by our plane-wave PAW DFT code. That relaxed the cell's atoms again at its volume, to 0.003 eV/Å, and found its force constants by perturbation theory, at 500 eV and the k-point (¼, ¼, ¼). They were interpolated to 4×4×4 wavevectors. The long-ranged forces of the Born charges are left out in this cell, where the filled and empty levels at that k-point, which may be a defect's, lie within 0.5 eV, and the levels there are smeared by 0.05 eV. A mode's diffusivity sums its couplings to the others by the heat flux, and we gave that sum's delta function a Gaussian's standard deviation of 1.3 meV, which is four spacings of the lower half of the modes. The modes have Bose–Einstein statistics, and the structure is frozen at every temperature. Anharmonicity, the long free paths of sound waves, any electrons' heat and a film's interfaces are left out.", "known_error": "It failed its check, and can read far too low. For 17 films of silicon nitride, silicon and carbon at room temperature, it gave a median 0.7 of the measured value, and 0.4 to 1.0 for eight in ten. It told them apart no better than one constant does. Hydrogenated silicon came out at a third of the measured value, and a bulk diamond-like carbon at under a tenth. Three carbon films read 0.8 to 1.5 at room temperature, and 0.4 to 0.9 at 100 K.", "at_300_k_w_per_m_k": 0.739, "along_x_y_and_z_at_300_k_w_per_m_k": [0.785, 0.76, 0.673], "by_temperature_w_per_m_k": {"100 K": 0.388, "150 K": 0.543, "200 K": 0.639, "250 K": 0.7, "300 K": 0.739, "400 K": 0.786, "500 K": 0.811, "600 K": 0.825}}, "notes_on_the_results": {"remarks": ["The cells that count have small voids, as 2% of their volume lies over 2.5 Å from any atom."]}, "run_times": ["r²SCAN+rVV10 relaxation, perturbation theory and Allen–Feldman sums in our DFT code (100 atoms): 606 s on 16 vCPUs (AMD EPYC)."]}